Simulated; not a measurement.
{"material": "amorphous Hf₅₅Ta₄₅ oxide", "nominal_atomic_percent": {"Hf": 17.05, "O": 68.99, "Ta": 13.95}, "how_its_cells_were_made": "The learned potential PET-MAD-S 1.6 cooled 6 melts of about 100 atoms (starting temperature 4400 to 4500 K) at 98 to 99 K/ps, with its pressure corrected to DFT's, to 45% of their starting temperature, and then to 300 K in a few ps. VASP, in r²SCAN+rVV10 without spin, then relaxed each glass's atoms and volume at 0 K. Springs kept the hot anions from pairing. So fast a quench leaves more disorder than a real glass has, and the composition may really crystallise or unmix.", "cell": "Number 5 of 6. One cell's values scatter about the glass's.", "atoms_in_the_cell": {"Hf": 17, "O": 69, "Ta": 14}, "structure": {"method": "A learned potential's quench, last relaxed in r²SCAN+rVV10 by our DFT code.", "cubic_cell_side_angstrom": 10.728, "positions_angstrom": {"Hf": [[2.48, 2.1, 7.25], [5.1, 1.57, 9.46], [6.46, 6.21, 4.99], [6.17, 9.05, 7.77], [1.41, 0.19, 2.1], [7.61, 3.16, 4.25], [5.19, 1.75, 1.94], [8.04, 3.17, 7.53], [7.35, 8.24, 2.9], [10.13, 5.81, 9.47], [7.41, 3.59, 0.09], [8.68, 1.17, 1.69], [2.46, 3.11, 3.56], [9.29, 6.15, 5.9], [2.68, 8.01, 0.82], [5.31, 1.02, 5.58], [6.86, 6.11, 8.48]], "O": [[3.89, 10.35, 4.75], [7.38, 3.08, 2.12], [8.31, 4.66, 9.2], [2.77, 8.09, 4.65], [0.14, 5.93, 4.5], [9.12, 1.86, 3.61], [6.55, 7.88, 9.37], [5.45, 4.58, 7.78], [3.8, 2.54, 5.38], [5.87, 4.23, 4.82], [7.69, 5.09, 6.66], [4.16, 8.9, 7.33], [3.51, 2.9, 9.31], [8.94, 6.8, 8.01], [8.0, 9.88, 3.81], [8.33, 5.07, 4.26], [9.66, 0.19, 5.76], [2.1, 6.65, 6.58], [6.49, 7.26, 6.89], [0.92, 9.18, 0.88], [0.73, 7.18, 8.61], [6.88, 2.48, 9.08], [1.39, 9.08, 7.08], [3.48, 5.49, 0.35], [5.74, 8.07, 4.39], [6.28, 5.36, 0.2], [1.13, 3.15, 5.52], [2.71, 4.19, 7.29], [9.43, 7.61, 2.33], [6.6, 10.17, 6.04], [4.31, 1.16, 7.51], [1.03, 4.26, 2.64], [9.16, 10.63, 10.72], [8.31, 9.32, 7.62], [9.7, 7.84, 10.09], [10.6, 5.07, 7.08], [5.99, 1.62, 3.81], [6.09, 10.46, 9.25], [7.65, 8.78, 0.96], [4.67, 8.26, 0.27], [9.46, 2.1, 8.32], [1.25, 1.7, 8.66], [1.53, 0.81, 6.0], [3.21, 1.54, 2.46], [5.48, 2.87, 0.31], [9.98, 8.21, 6.13], [0.83, 1.24, 0.53], [5.64, 9.38, 2.33], [6.8, 2.26, 6.2], [8.1, 7.55, 4.82], [6.85, 0.6, 1.25], [9.22, 2.98, 5.74], [4.59, 0.41, 0.37], [3.62, 6.31, 8.65], [2.55, 8.68, 9.69], [9.14, 2.43, 0.2], [4.4, 3.93, 2.49], [1.23, 6.71, 1.53], [10.61, 10.2, 8.8], [4.6, 6.18, 5.76], [3.0, 9.49, 2.16], [2.89, 4.79, 4.68], [1.14, 4.72, 9.64], [6.38, 6.26, 2.8], [3.93, 7.03, 2.4], [0.91, 1.73, 3.45], [0.98, 9.91, 4.0], [9.71, 5.29, 0.77], [10.03, 10.47, 2.25]], "Ta": [[10.43, 1.19, 9.68], [4.98, 5.5, 1.65], [9.76, 8.98, 0.93], [2.07, 9.74, 5.4], [4.46, 4.42, 6.13], [10.66, 5.77, 2.33], [5.96, 9.56, 0.29], [1.37, 5.19, 5.84], [2.73, 7.9, 8.03], [10.5, 1.74, 5.03], [10.18, 8.55, 8.08], [2.95, 4.7, 9.41], [4.18, 8.67, 3.54], [8.46, 9.48, 5.6]]}}, "density": {"method": "The volume that VASP's r²SCAN+rVV10 gave after the learned potential's quench.", "known_error": "It was 4% from the measured density (root mean square) in 45 oxide glasses and dense films.", "g_per_cm3": 8.97}, "thermal_conductivity": {"method": "Calculated by the harmonic theory of Allen and Feldman, in r²SCAN+rVV10 without spin, by our plane-wave PAW DFT code. That relaxed the cell's atoms again at its volume, to 0.003 eV/Å, and found its force constants by perturbation theory, at 500 eV and Γ. They were interpolated to 4×4×4 wavevectors, with the long-ranged forces of the Born charges. A mode's diffusivity sums its couplings to the others by the heat flux, and we gave that sum's delta function a Gaussian's standard deviation of 1.1 meV, which is four spacings of the lower half of the modes. The modes have Bose–Einstein statistics, and the structure is frozen at every temperature. Anharmonicity, the long free paths of sound waves, any electrons' heat and a film's interfaces are left out.", "known_error": "It usually reads low, and it failed its check on films. For about 55 bulk oxide glasses at room temperature, it gave a median 0.8 of the measured value, and 0.65 to 1.1 for eight in ten. About a quarter of those were measured as diffusivities, which we multiplied by our own heat capacities. For 19 oxide and nitride films the median was 0.8 too, but that range was 0.5 to 1.6, and it predicted the changes between one laboratory's films no better than assuming none. In–Zn and In–Ga–Zn oxides read 0.45 to 0.75, and no oxide of Hf or Zr could be checked. Other temperatures are nearly unchecked, and the cold values can be much lower still, as Si₃N₄'s was at 100 K.", "at_300_k_w_per_m_k": 0.804, "along_x_y_and_z_at_300_k_w_per_m_k": [0.811, 0.782, 0.82], "by_temperature_w_per_m_k": {"100 K": 0.386, "150 K": 0.536, "200 K": 0.653, "250 K": 0.74, "300 K": 0.804, "400 K": 0.887, "500 K": 0.934, "600 K": 0.962}}, "dielectric_response": {"method": "Perturbation theory in r²SCAN+rVV10 by our DFT code, on a shifted 2×2×2 mesh, with the ions' part from the harmonic modes at Γ. One soft mode can dominate that part in a cell.", "known_error": "These weren't themselves checked against measurements. In 356 oxide cells both constants were a median 2% above those of a method in VASP, whose static constant erred by about 25% against measured oxides. That one was 1.6 to 1.8 times too high for five of nine films with much La or Zr, and only 0.4 to 0.6 of the four highest measured constants, those of Nb₂O₅, SrTa₂O₆, LaLuO₃ and a bismuth borate.", "electronic_dielectric_constant": 4.56, "static_dielectric_constant": 20.0, "mean_born_charges_e": {"Hf": 5.17, "O": -2.5, "Ta": 6.05}}, "run_times": ["r²SCAN+rVV10 relaxation, perturbation theory with a field and Allen–Feldman sums in our DFT code (100 atoms): 762 s on 16 vCPUs (AMD EPYC)."]}